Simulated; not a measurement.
{"formula": "Ag2InAl", "space_group": "P4/mmm", "property": "plasma frequency and Fermi velocity", "method": {"name": "r²SCAN", "program": "The DFT code and BoltzTraP2 26.3.1", "known_error": "In our tests on 28 metals, its plasma frequencies missed the measured ones by 13% in the median and were mostly too high, most of all in the magnets Fe and FeSn, at 1.7 and 2.6 times the measured."}, "notes": ["BoltzTraP2 interpolated the bands from 624 irreducible k-points. The sums over the Fermi surface are at 300 K, without spin–orbit coupling. The plasma frequency is Drude's, unscreened. All electrons are taken to have one mean free path λ, which isn't calculated. Correlations that make electrons heavier are left out."], "values": {"plasma_frequency_eV": 8.24, "rms_fermi_velocity_1e5_m_per_s": 13.0, "resistivity_times_mean_free_path_1e-16_ohm_m2": 9.61, "lowest_plasma_frequency_eV": 7.23, "highest_plasma_frequency_eV": 8.71, "resistivity_times_mean_free_path_along_best_axis_1e-16_ohm_m2": 8.61, "resistivity_times_mean_free_path_along_worst_axis_1e-16_ohm_m2": 12.5}, "structure": {"cell": {"a": 2.972, "c": 8.413}, "sites": [["Ag", "2g", 0, 0, 0.2829], ["In", "1c", 0.5, 0.5, 0], ["Al", "1d", 0.5, 0.5, 0.5]], "relaxed_in": "r²SCAN", "starting_structure": "a calculated one from the Alexandria database"}, "ground_state": {"method": "r²SCAN", "program": "dft", "energy_above_hull_meV_per_atom": 74, "magnetic_order": "none"}, "notes_on_the_results": {"notes": ["The plasma frequency is 8.71 eV in the ab plane and 7.23 along c, with a root mean square of 8.24. On their own k-mesh, these sums have 0.29 states per eV and atom at the Fermi level.", "The resistivity times λ is 8.61 × 10⁻¹⁶ Ω m² in the ab plane and 12.5 along c, with a harmonic mean of 9.61."]}, "run_times": {"this_property": ["r²SCAN single point with band energies, 5 runs (4 atoms, 588 k-points): from 4 s (bands at 105 k-points) to 17 s (bands at 320 k-points) on 4 vCPUs, summing to 39 s.", "BoltzTraP2, band interpolation and Boltzmann transport, 3 runs (4 atoms, 4 bands): from 6 s (105 irreducible k-points) to 9 s (624 irreducible k-points) on 4 vCPUs (AMD EPYC), summing to 23 s.", "Together these used 4.1 vCPU-minutes."]}}